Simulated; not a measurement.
{"formula": "Rb3OBr", "space_group": "Pnma", "property": "spin–orbit splittings at the band edges", "method": {"name": "r²SCAN with spin–orbit coupling", "program": "dft", "known_error": "In our tests on 11 semiconductors with no atom heavier than tellurium, r²SCAN's split-off energies were typically 5% under the measured ones (in Carrier and Wei, arXiv:cond-mat/0403409), while its gaps are usually too narrow, and its spin splittings have had only one test against measurement (Sakano et al., arXiv:1205.3005)."}, "notes": ["The bands, and so the gap, were made self-consistent with spin–orbit coupling, with no atom moved.", "The crystal has an inversion, which with time reversal keeps every level twofold, so no band's spins are split.", "Coordinates of k are in the reciprocal axes of the conventional cell.", "The remaining notes are on the crystal's structure and ground state.", "The gap in r²SCAN+rVV10 is typically 20 to 30% too narrow, by our tests."], "values": {"r²SCAN_gap_without_the_coupling_eV": 1.67, "r²SCAN_gap_with_the_coupling_eV": 1.67, "valence_top_at": "zone-boundary point k = (0, 0.5, 0.5)", "conduction_bottom_at": "Γ", "valence_spin_splitting_meV": 0, "valence_spin_splitting_coefficient_α_eV_Å": 0, "conduction_spin_splitting_meV": 0, "conduction_spin_splitting_coefficient_α_eV_Å": 0}, "structure": {"cell": {"a": 8.928, "b": 4.317, "c": 16.013}, "sites": [["Rb", "4c", 0.0234, 0.25, 0.0933], ["Rb", "4c", 0.1746, 0.25, 0.4992], ["Rb", "4c", 0.2933, 0.25, 0.7946], ["O", "4c", 0.1687, 0.25, 0.9397], ["Br", "4c", 0.4115, 0.25, 0.1721]], "relaxed_in": "r²SCAN+rVV10", "starting_structure": "a guess, made by putting other elements into another crystal's structure, and relaxing or resizing it with learned potentials"}, "ground_state": {"method": "r²SCAN+rVV10", "program": "dft", "energy_above_hull_meV_per_atom": 0, "magnetic_order": "none"}, "notes_on_the_results": {"notes": ["Without the coupling, neither edge is a threefold level that lies clear of the other bands, so no split-off energy is given."]}, "run_times": {"this_property": ["r²SCAN single point, 2 runs (20 atoms): 16 s (16 k-points) and 58 s (72 k-points) on 4 vCPUs (Intel Xeon).", "r²SCAN single point with band energies, 2 runs (20 atoms, 16 k-points): 5 s (bands at 18 k-points) and 16 s (bands at 45 k-points) on 16 vCPUs.", "r²SCAN+SOC single point with band energies (20 atoms, 16 k-points, with a search for the band edges over many further k-points): 29 s on 16 vCPUs (Intel Xeon).", "Together these used 18 vCPU-minutes."]}}